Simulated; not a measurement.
{"material": "amorphous Zn₄₉Sn₂₉Al₁₂Ga₁₀ oxide", "nominal_atomic_percent": {"Al": 5.0, "Ga": 4.17, "O": 58.33, "Sn": 12.08, "Zn": 20.42}, "how_its_cells_were_made": "The learned potential PET-MAD-S 1.6 cooled 6 melts of about 99 atoms (starting temperature 2800 to 3700 K) at 62 to 81 K/ps, with its pressure corrected to DFT's, to 45% of their starting temperature, and then to 300 K in a few ps. VASP, in r²SCAN+rVV10 without spin, then relaxed each glass's atoms and volume at 0 K. Springs kept the hot anions from pairing. So fast a quench leaves more disorder than a real glass has, and the composition may really crystallise or unmix.", "cell": "Number 4 of 6. One cell's values scatter about the glass's.", "atoms_in_the_cell": {"Al": 5, "Ga": 3, "O": 56, "Sn": 12, "Zn": 20}, "structure": {"method": "A learned potential's quench, last relaxed in r²SCAN+rVV10 by our DFT code.", "cubic_cell_side_angstrom": 10.558, "positions_angstrom": {"Al": [[2.14, 9.99, 8.45], [5.84, 7.91, 1.69], [6.42, 10.33, 6.42], [5.3, 2.48, 1.78], [6.49, 3.82, 9.37]], "Ga": [[7.57, 6.91, 10.04], [7.4, 0.71, 8.97], [3.24, 5.15, 1.71]], "O": [[6.56, 9.48, 2.08], [0.9, 0.79, 1.43], [1.27, 8.42, 3.72], [3.22, 8.67, 8.93], [7.4, 4.28, 3.52], [0.62, 0.46, 4.81], [9.73, 6.01, 5.7], [7.9, 10.51, 7.39], [7.68, 2.54, 8.88], [4.07, 1.47, 1.1], [3.6, 9.82, 3.95], [0.9, 6.6, 8.81], [6.01, 1.76, 3.22], [9.45, 10.12, 2.52], [4.81, 3.23, 8.91], [9.98, 5.29, 0.52], [2.56, 9.88, 6.72], [2.71, 5.55, 3.49], [4.48, 7.38, 5.18], [6.49, 2.89, 0.55], [5.73, 0.34, 9.51], [1.8, 3.88, 1.43], [4.7, 4.12, 2.11], [2.93, 2.08, 3.67], [8.61, 1.18, 4.67], [8.76, 0.5, 10.29], [6.52, 4.78, 7.81], [8.98, 7.99, 4.11], [10.55, 1.47, 7.76], [6.49, 9.73, 4.83], [6.0, 7.82, 10.47], [8.84, 7.99, 0.31], [8.44, 3.61, 5.94], [6.92, 6.67, 2.36], [2.32, 1.05, 9.16], [1.57, 4.24, 6.0], [9.68, 4.51, 8.01], [9.15, 2.62, 2.08], [3.9, 6.19, 7.58], [6.11, 1.57, 6.16], [0.6, 9.63, 9.25], [10.17, 8.92, 6.74], [4.19, 7.56, 2.14], [4.79, 4.02, 5.41], [1.25, 7.86, 1.14], [7.09, 5.19, 10.4], [10.36, 2.84, 10.22], [3.3, 5.87, 0.06], [3.1, 2.03, 6.31], [0.4, 3.14, 3.82], [5.33, 9.22, 7.3], [2.04, 4.05, 8.64], [9.88, 5.8, 3.01], [1.94, 7.26, 5.97], [8.35, 7.12, 8.37], [7.06, 6.33, 5.64]], "Sn": [[8.21, 5.57, 7.1], [2.59, 0.55, 5.05], [3.12, 7.67, 3.77], [10.1, 1.3, 3.3], [10.48, 4.14, 2.1], [3.69, 8.12, 6.87], [8.08, 6.19, 3.94], [0.09, 7.79, 5.24], [2.96, 3.82, 4.64], [0.39, 4.71, 9.5], [7.12, 2.61, 4.68], [0.26, 0.94, 9.92]], "Zn": [[8.01, 9.61, 3.79], [5.23, 9.07, 9.28], [1.7, 2.48, 7.56], [0.77, 9.43, 2.04], [6.55, 4.82, 1.72], [4.2, 1.53, 9.76], [10.3, 4.16, 5.34], [3.81, 4.91, 9.09], [9.07, 2.7, 7.57], [5.38, 10.44, 3.39], [5.3, 5.72, 6.18], [10.11, 7.06, 1.42], [4.87, 2.79, 6.99], [1.89, 5.74, 7.22], [8.19, 9.67, 1.01], [2.25, 7.43, 10.16], [8.38, 2.45, 0.35], [10.05, 8.1, 8.58], [2.39, 2.01, 1.75], [9.69, 0.19, 6.4]]}}, "density": {"method": "The volume that VASP's r²SCAN+rVV10 gave after the learned potential's quench.", "known_error": "It was 4% from the measured density (root mean square) in 45 oxide glasses and dense films.", "g_per_cm3": 5.6}, "thermal_conductivity": {"method": "Calculated by the harmonic theory of Allen and Feldman, in r²SCAN+rVV10 without spin, by our plane-wave PAW DFT code. That relaxed the cell's atoms again at its volume, to 0.003 eV/Å, and found its force constants by perturbation theory, at 500 eV and Γ. They were interpolated to 4×4×4 wavevectors, with the long-ranged forces of the Born charges. A mode's diffusivity sums its couplings to the others by the heat flux, and we gave that sum's delta function a Gaussian's standard deviation of 1.1 meV, which is four spacings of the lower half of the modes. The modes have Bose–Einstein statistics, and the structure is frozen at every temperature. Anharmonicity, the long free paths of sound waves, any electrons' heat and a film's interfaces are left out.", "known_error": "It usually reads low, and it failed its check on films. For about 55 bulk oxide glasses at room temperature, it gave a median 0.8 of the measured value, and 0.65 to 1.1 for eight in ten. About a quarter of those were measured as diffusivities, which we multiplied by our own heat capacities. For 19 oxide and nitride films the median was 0.8 too, but that range was 0.5 to 1.6, and it predicted the changes between one laboratory's films no better than assuming none. In–Zn and In–Ga–Zn oxides read 0.45 to 0.75, and no oxide of Hf or Zr could be checked. Other temperatures are nearly unchecked, and the cold values can be much lower still, as Si₃N₄'s was at 100 K.", "at_300_k_w_per_m_k": 0.772, "along_x_y_and_z_at_300_k_w_per_m_k": [0.735, 0.794, 0.787], "by_temperature_w_per_m_k": {"100 K": 0.446, "150 K": 0.579, "200 K": 0.667, "250 K": 0.729, "300 K": 0.772, "400 K": 0.825, "500 K": 0.855, "600 K": 0.872}}, "dielectric_response": {"method": "Perturbation theory in r²SCAN+rVV10 by our DFT code, on a shifted 2×2×2 mesh, with the ions' part from the harmonic modes at Γ. One soft mode can dominate that part in a cell.", "known_error": "These weren't themselves checked against measurements. In 356 oxide cells both constants were a median 2% above those of a method in VASP, whose static constant erred by about 25% against measured oxides. That one was 1.6 to 1.8 times too high for five of nine films with much La or Zr, and only 0.4 to 0.6 of the four highest measured constants, those of Nb₂O₅, SrTa₂O₆, LaLuO₃ and a bismuth borate.", "electronic_dielectric_constant": 3.92, "static_dielectric_constant": 13.5, "mean_born_charges_e": {"Al": 2.76, "Ga": 2.84, "O": -2.0, "Sn": 3.87, "Zn": 2.15}}, "run_times": ["r²SCAN+rVV10 relaxation, perturbation theory with a field and Allen–Feldman sums in our DFT code (96 atoms): 521 s on 16 vCPUs (AMD EPYC)."]}